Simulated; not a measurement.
{"formula": "BaAl2Te4", "space_group": "P4/nbm", "property": "Seebeck coefficient against doping and temperature", "of": {"carriers": "holes"}, "method": {"name": "Boltzmann equation at a constant relaxation time, on HSE06's bands with spin–orbit coupling, as our own script fitted them to its levels and r²SCAN's", "program": "The DFT code and BoltzTraP2 26.3.1", "known_error": "In our only tests with gaps over 1 eV in r²SCAN, on three oxides and TiCoSb, whose gaps reach 2.2 eV, it fell short of all 14 measured coefficients, typically by a third. Our checks add no k-points between the lines that a note describes, so a value can occasionally be off by several times what they show, above all where many bands cross near an edge, as in a supercell."}, "notes": ["Each mass is that of one parabolic band with as many holes and the same conductivity or Seebeck coefficient.", "The values without an axis are for grains of all orientations side by side.", "While one sign of carrier conducts, the coefficient depends on how the relaxation time changes with energy, and not on its length. The second set of values has scattering in proportion to the density of states, which in doped crystals missed measurements by more, nearly always falling short, and sometimes had the wrong sign.", "Doping only moves the Fermi level in the static crystal's bands, which is crude at 10²¹ per cm³. Phonon drag and polarons are left out, and whether the crystal can be so doped or so heated isn't calculated.", "The remaining notes are on the crystal's structure and ground state.", "The gap in r²SCAN+rVV10 is typically 20 to 30% too narrow, by our tests.", "With spin–orbit coupling a gap in r²SCAN+rVV10 is usually too narrow, so it needn't be nearer the real one than the gap without."], "structure": {"origin_choice": 2, "cell": {"a": 8.551, "c": 6.709}, "sites": [["Ba", "2a", 0.25, 0.25, 0], ["Al", "2c", 0.75, 0.25, 0], ["Al", "2d", 0.75, 0.25, 0.5], ["Te", "8m", 0.0821, 0.9179, 0.2513]], "relaxed_in": "r²SCAN+rVV10", "starting_structure": "a measured one from the Crystallography Open Database"}, "values": {"net_doping_per_cm3": [1e+18, 1e+19, 1e+20, 1e+21], "seebeck_coefficient_microvolt_per_K": {"300 K": [472, 284, 141, 45], "600 K": [608, 412, 229, 78], "900 K": [669, 472, 279, 103]}, "seebeck_coefficient_with_scattering_by_density_of_states_microvolt_per_K": {"300 K": [369, 182, 64, 20], "600 K": [504, 309, 142, 40], "900 K": [580, 384, 199, 59]}, "seebeck_coefficient_by_axis_microvolt_per_K": {"a": {"300 K": [509, 318, 156, 42], "600 K": [624, 427, 237, 72], "900 K": [674, 476, 280, 98]}, "c": {"300 K": [445, 256, 124, 49], "600 K": [590, 395, 219, 85], "900 K": [664, 466, 276, 110]}}, "conductivity_over_relaxation_time_1e18_per_ohm_m_s": {"300 K": [0.041, 0.39, 3.2, 26], "600 K": [0.031, 0.31, 2.9, 24], "900 K": [0.027, 0.27, 2.6, 22]}, "conductivity_over_relaxation_time_by_axis_1e18_per_ohm_m_s": {"a": {"300 K": [0.026, 0.25, 2.6, 23], "600 K": [0.025, 0.25, 2.4, 20], "900 K": [0.022, 0.22, 2.2, 18]}, "c": {"300 K": [0.07, 0.65, 4.4, 33], "600 K": [0.045, 0.44, 4.0, 31], "900 K": [0.037, 0.37, 3.5, 29]}}, "undoped_seebeck_coefficient_microvolt_per_K": {"900 K": -576}, "undoped_seebeck_coefficient_with_scattering_by_density_of_states_microvolt_per_K": {"900 K": -1057}, "undoped_seebeck_coefficient_by_axis_microvolt_per_K": {"a": {"900 K": -634}, "c": {"900 K": -487}}, "undoped_conductivity_over_relaxation_time_1e18_per_ohm_m_s": {"900 K": 1.8e-05}, "undoped_conductivity_over_relaxation_time_by_axis_1e18_per_ohm_m_s": {"a": {"900 K": 1.6e-05}, "c": {"900 K": 2.1e-05}}, "undoped_carriers_of_each_sign_per_cm3": {"900 K": 170000000000000.0}, "fermi_level_below_the_valence_band_top_eV": {"300 K": [-0.07, -0.01, 0.07, 0.26], "600 K": [-0.22, -0.1, 0.03, 0.25], "900 K": [-0.4, -0.22, -0.03, 0.23]}, "conductivity_mass_in_electron_masses": {"300 K": [0.7, 0.73, 0.88, 1.1], "600 K": [0.9, 0.9, 0.96, 1.2], "900 K": [1.0, 1.0, 1.1, 1.3]}, "seebeck_mass_in_electron_masses": {"300 K": [0.85, 0.89, 1.2, 1.5], "600 K": [1.2, 1.2, 1.3, 1.4], "900 K": [1.3, 1.3, 1.3, 1.2]}, "highest_power_factor_over_relaxation_time_1e10_W_per_m_K2_s": {"300 K": 7.2, "600 K": 20, "900 K": 29}, "doping_at_that_power_factor_per_cm3": {"300 K": 3e+20, "600 K": 4e+20, "900 K": 4e+20}, "seebeck_coefficient_at_that_power_factor_microvolt_per_K": {"300 K": 93, "600 K": 140, "900 K": 165}, "with_a_coefficient_of_at_least_100_microvolt_per_K": {"highest_power_factor_over_relaxation_time_1e10_W_per_m_K2_s": {"300 K": 7.1}, "doping_at_that_power_factor_per_cm3": {"300 K": 2e+20}, "seebeck_coefficient_at_that_power_factor_microvolt_per_K": {"300 K": 102}}, "gap_of_these_bands_eV": 2.0}, "ground_state": {"method": "r²SCAN+rVV10", "program": "dft", "energy_above_hull_meV_per_atom": 0, "magnetic_order": "none"}, "notes_on_the_results": {"notes": ["The bands are r²SCAN's, corrected by a fit to HSE06's own levels at 35 k-points. Near the edges the fit misses a point that is left out of it by about 4 meV, on average.", "The bands have a gap of 2.00 eV, against a gap of 1.73 eV in r²SCAN with spin–orbit coupling.", "Within 0.3 eV of their top, the valence bands have maxima at Γ (one valley), at Γ (one valley, 0.07 eV lower) and at M (one valley, 0.26 eV lower). Valleys with a barrier of under 15 meV between them count as one. Where two bands cross, the interpolation can make the crossing look like a valley.", "The sums count the calculated bands' states within 1.2 eV of the band edges, with BoltzTraP2's limit on the Fermi function's argument (fd._FD_XMAX) set to 60. For the second set, our script finds the mean squared velocity at each energy in bins of 0.005 meV, on up to eight randomly shifted k-meshes.", "BoltzTraP2 interpolated the bands from 276 k-points that symmetry leaves distinct, and misses further points near the edges by about 1 meV. The crystal's lattice planes lie up to 8.6 Å apart, so each k-point near a band edge was put on a line of 12 across the zone, at right angles to those planes. As a check, the sums were repeated with lines of half as many, with other random shifts. That changes the given tables of Seebeck coefficients and conductivities by 2% or less, with a coefficient's size taken as at least 86 μV/K and at most 500.", "The undoped values hang on the gap, and the coefficient above all on the assumption that electrons and holes have the same relaxation time. At 900 K they hold only for a perfect crystal, since a real one's defects can outnumber so few carriers. At 300 and 600 K so few carriers cross the gap that they aren't given.", "The highest power factor is sought among the dopings of 10¹⁷ to 10²¹ per cm³ that give the coefficient the carriers' own sign, and leave the Fermi level within 0.5 eV of the gap. At 300 K its coefficient is under 100 μV/K in size, so the carriers' own conduction of heat would leave a poor thermoelectric."]}, "run_times": {"this_property": ["r²SCAN single point, 2 runs (14 atoms): 11 s (24 k-points) and 13 s (72 k-points) on 4 vCPUs (AMD EPYC).", "r²SCAN single point with band energies (14 atoms, 24 k-points, bands at 34 k-points): 9 s on 16 vCPUs (AMD EPYC).", "r²SCAN single point with band energies (14 atoms, 24 k-points, bands at 11 k-points): 12 s on 4 vCPUs (AMD EPYC).", "r²SCAN+SOC single point with band energies, 8 runs (14 atoms, 24 k-points): from 14 s (bands at 5 k-points) to 77 s (bands at 32 k-points) on 16 vCPUs, summing to 6.0 min.", "Gaussian-process model of a hybrid's correction to the bands, 3 runs: 1 s each on 4 vCPUs (AMD EPYC), summing to 3 s.", "HSE06+SOC single point with band energies, 2 runs (14 atoms, 8 k-points, light settings): 2.5 min (bands at 12 k-points) and 4.2 min (bands at 18 k-points) on 32 vCPUs (AMD EPYC).", "BoltzTraP2, band interpolation and Boltzmann transport, 2 runs (14 atoms, 11 bands): 14 s (179 irreducible k-points) and 16 s (276 irreducible k-points) on 4 vCPUs (AMD EPYC).", "BoltzTraP2, band interpolation and search for valleys (14 atoms, 11 bands, 72 irreducible k-points): 5 s on 4 vCPUs (AMD EPYC).", "Together these used 5.3 vCPU-hours."]}}